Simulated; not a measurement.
{"formula": "K2CaNpTe4", "space_group": "P2/m", "property": "electric field gradients and quadrupole couplings", "method": {"name": "r²SCAN+rVV10", "program": "dft", "known_error": "In our tests on 74 crystals, none a known magnet or with a U, 83 quadrupole couplings lay typically 10% from the measured ones, but small ones can be far off, and in four salts with nearly degenerate d orbitals Fe's Mössbauer splittings were mostly 1.6 to 3 times too large."}, "notes": ["The gradients are for atoms at rest. Vzz is the tensor's principal value of largest size. A coupling is the size of eQVzz/h, for the isotope's tabulated quadrupole moment Q (Stone, IAEA, INDC(NDS)-0833, 2021). A site's number counts its element's sites in the structure's order.", "Spin–orbit coupling is left out, which can move the gradients at and beside Np and Te. In our tests it moved some heavy elements' by next to nothing, and Bi's in Bi₂Se₃ by over half.", "The remaining notes are on the crystal's structure and ground state.", "A partly filled 5f shell has several states in r²SCAN, and a calculation can end in one that is up to 0.1 eV per atom above the lowest, with another gap and another ranking of the magnetic orders.", "The ground state's moments on neptunium are the spins alone, without the orbital moments that spin–orbit coupling brings. The real moments on neptunium, and their order, may be quite different, or they may vanish.", "With moments on an open 5f shell, the gap in r²SCAN+rVV10 was typically one to two thirds of HSE06's in our tests, both without spin–orbit coupling, which may narrow them.", "With spin–orbit coupling a gap in r²SCAN+rVV10 is usually too narrow, so it needn't be nearer the real one than the gap without.", "r²SCAN+rVV10 can choose the wrong magnetic order, or give one to a crystal that really has none."], "caution": "Some of these results are doubtful; see the notes after them.", "structure": {"cell": {"a": 7.827, "b": 4.556, "c": 8.465, "beta": 107.81}, "sites": [["K", "1a", 0, 0, 0], ["K", "1e", 0.5, 0.5, 0], ["Ca", "1f", 0, 0.5, 0.5], ["Np", "1g", 0.5, 0, 0.5], ["Te", "2m", 0.2502, 0, 0.712], ["Te", "2n", 0.2712, 0.5, 0.2883]], "relaxed_in": "r²SCAN+rVV10", "starting_structure": "a calculated one from the Alexandria database"}, "values": {"sites": {"K1": {"Vzz_1e21_V_per_m2": -0.72, "asymmetry": 0.23, "Vzz_axis": "at 49° to its shortest bond (to Te)", "isotope": "39K", "quadrupole_coupling_size_MHz": 1.06, "highest_NQR_line_MHz": 0.533}, "K2": {"Vzz_1e21_V_per_m2": -0.93, "asymmetry": 0.39, "Vzz_axis": "at 48° to its shortest bond (to Te)", "isotope": "39K", "quadrupole_coupling_size_MHz": 1.35, "highest_NQR_line_MHz": 0.692}, "Ca": {"Vzz_1e21_V_per_m2": 0.43, "asymmetry": 0.15, "isotope": "43Ca", "quadrupole_coupling_size_MHz": 0.424, "highest_NQR_line_MHz": 0.091}, "Np": {"Vzz_1e21_V_per_m2": null}, "Te1": {"Vzz_1e21_V_per_m2": 6.42, "asymmetry": 0.16}, "Te2": {"Vzz_1e21_V_per_m2": -5.39, "asymmetry": 0.54}}}, "ground_state": {"method": "r²SCAN+rVV10", "program": "dft", "energy_above_hull_meV_per_atom": 16, "magnetic_order": "antiferromagnetic"}, "notes_on_the_results": {"notes": ["In 10²¹ V/m², Vzz comes out as +6.76 (asymmetry 0.90) at Np. That isn't given as a value, since the f shell may be partly filled, and this calculation can't be relied on for which of its orbitals are filled.", "The gradients are those of the magnetic state, whose order, uneven filling of the orbitals or slight distortion can give a site a gradient or an asymmetry that the structure's symmetry forbids. Where it makes a site's atoms differ, the largest is given. Vzz runs from +0.41 to +0.43 at Ca and from −5.39 to −5.18 at Te2. An NQR line leaves out the hyperfine field of that order, which would split it.", "Where the asymmetry is near 1, Vzz's sign and axis say little.", "The remaining notes are on the crystal's structure and ground state.", "The ground state's band edges weren't searched for again with spin–orbit coupling, so its gap with that may be too wide."]}, "run_times": {"this_property": ["r²SCAN+rVV10 single point with electric field gradients (32 atoms, 40 k-points, spin-polarised): 15 min on 32 vCPUs (Intel Xeon)."]}}